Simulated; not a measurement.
{"formula": "TiW", "space_group": "Fd-3m", "property": "dilute substitutional solute", "of": {"solute": "Y"}, "method": {"name": "r²SCAN supercell, relaxed in a fixed cell and corrected for its strain", "program": "dft", "known_error": "In pure non-magnetic metals, plain r²SCAN missed 22 measured heats of solution by 0.13 eV on average and up to 0.5, 32 changes of volume by 0.6 Å³ and up to 3.8, with transition metals' the worst, and 18 bindings with a vacancy by 0.07 eV and up to 0.2, and all three heats at saturation were 0.3 to 0.7 eV too high; no compound was checked; no magnet was checked in this functional."}, "notes": ["One atom of Y took the place of one of W or Ti in a ferromagnetic supercell of 64 atoms that repeats every 11.0 Å, and the atoms were relaxed in the fixed cell. Each of two unlike sites was calculated.", "No site between the atoms was calculated. Each relaxation kept its starting symmetry, so a lower form with less would have been missed. Zero-point motion and the entropy of vibrations are left out.", "The values leave out spin–orbit coupling.", "The remaining notes are on the crystal's structure and ground state.", "r²SCAN can give a metal moments that are too large, or that the real one lacks, and can choose the wrong order."], "caution": "Some of these results are doubtful; see the notes after them.", "values": {"replaces": "W", "heat_of_solution_from_its_element_eV": 2.14, "chemical_potential_of_the_replaced_atom_for_that_heat_from_its_element_eV": -0.11, "heat_of_solution_at_saturation_eV": 2.14, "change_of_volume_Å3_per_solute_atom": 12.2}, "structure": {"origin_choice": 2, "cell": {"a": 6.366}, "sites": [["Ti", "8a", 0.125, 0.125, 0.125], ["W", "8b", 0.375, 0.375, 0.375]], "relaxed_in": "r²SCAN", "starting_structure": "an ordered model of a disordered alloy, made by putting other elements into a structure from the Materials Project or the Crystallography Open Database and relaxing it with the learned potential PET-OMat"}, "ground_state": {"method": "r²SCAN", "program": "dft", "energy_above_hull_meV_per_atom": 36, "magnetic_order": "ferromagnetic"}, "notes_on_the_results": {"notes": ["Its heat of solution on W is 2.14 eV, counted from hcp Y (space group P6_3/mmc, ferromagnetic in r²SCAN, unlike the real metal; the moments lower it by about 40 meV per atom). That is for the growth of the host that favours the solute most, with a chemical potential, counted from the element at 0 K, of −0.11 eV for W, in equilibrium with elemental Ti. It would be 2.16 eV on Ti, in the growth that favours each. None of the compounds of Y that were calculated would form first in that growth, so the heat at saturation is the same. The higher that is, the less dissolves. The host lies 36 meV per atom above its competing phases, which set the chemical potentials. Its own atoms' are on average that much higher, and one element's may be several times that, which would shift the heats.", "Relaxing moves the nearest atoms: 10 Ti by 0.07 Å outwards on average; 4 W by 0.17 Å outwards on average. By the cell's stress and the host's bulk modulus, each atom of Y would swell the crystal by 12.2 Å³, or 76% of a mean atom's volume. For the fixed cell's strain, 0.05 eV has been taken off its energy there. For so large a misfit, larger cells changed the heats by up to 0.2 eV in our tests. The Y has next to no moment. It changes the crystal's net moment by −1.98 μB."]}, "run_times": {"this_property": ["Choice of a supercell: 3 s on 16 vCPUs (AMD EPYC).", "r²SCAN single point, 3 runs (4 atoms, 3,456 k-points, spin-polarised): 11 to 12 s each on 4 vCPUs (AMD EPYC), summing to 35 s.", "r²SCAN single point, 2 runs (64 atoms, 6×6×6 k-mesh, spin-polarised): 4.5 to 5.8 min each on 16 vCPUs (AMD EPYC).", "r²SCAN relaxation in a fixed cell, 4 runs (64 atoms, 3×3×3 k-mesh, spin-polarised): from 87 s (3 steps) to 2.4 min (6 steps) on 16 vCPUs (AMD EPYC), summing to 7.2 min.", "Together these used 4.7 vCPU-hours.", "Its runs, timed or not, include those on the perfect crystal, but not any shared ones behind its elements' energies and its competing phases."]}}